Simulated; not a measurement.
{"formula": "KLi3Fe(C2O4)3", "space_group": "C2/c", "property": "phonon spectrum", "method": {"name": "harmonic phonons by finite displacements in r²SCAN+U", "program": "The DFT code for the forces and phonopy 4.13 for the interpolation, with our own scripts for the force constants and sums", "known_error": "In our tests of r²SCAN on magnetic insulators, mostly with a U, the highest optical frequency at Γ, without any longitudinal shift, was typically 1% from the measured one and at worst 35% (17 crystals), and the entropy, which lacks the spins' part, up to 22% too low (4)."}, "notes": ["The force constants are from frozen waves at 6 distinct wavevectors, on a superlattice that is at least 16 Å across.", "The LO–TO splitting is from Born charges and ε∞ found by perturbation theory with PBEsol+U, on the crystal as relaxed in PBEsol+U, with a U of 3.5 eV on Fe, so the longitudinal modes and the highest frequency are less sure than the rest.", "The optical frequencies at Γ are without the shift of the longitudinal modes.", "The sums over the modes are given whether or not the crystal survives to each temperature, and leave out anharmonicity, thermal expansion and the spins' part.", "An instability between the calculated wavevectors could be missed, as could a weak one to a uniform strain.", "The Debye temperature is that of a Debye spectrum with the same mean frequency, and can lie far from the usual one, which rests on the sound waves.", "The dispersion's lines are in the reciprocal axes of the conventional cell, and run from Γ up to the wave that doubles the primitive cell. A point with * is interpolated, which is least sure for the lowest branches, and can make a real mode imaginary. At ζ = 0 the longitudinal modes have their shift for that direction. Only the lowest and the highest modes are listed, and … stands for the rest.", "Wavevectors q are in the reciprocal axes of the conventional cell.", "The remaining notes are on the crystal's structure and ground state.", "The crystal's structure is within 0.1 Å of space group R-3c.", "In our tests on oxides, the gap in r²SCAN with a U missed measured ones by 0.5 eV on average, and was about as often too wide as too narrow.", "r²SCAN+U can choose the wrong magnetic order, or give one to a crystal that really has none.", "With a U, an order of the d orbitals can distort a crystal far more than it really does."], "caution": "Some of these results are doubtful; see the notes after them.", "structure": {"cell": {"a": 11.989, "b": 11.358, "c": 8.3, "beta": 94.59}, "sites": [["K", "4c", 0.25, 0.25, 0], ["Li", "4e", 0, 0.7216, 0.25], ["Li", "8f", 0.2342, 0.0144, 0.719], ["Fe", "4e", 0, 0.2506, 0.25], ["C", "8f", 0.0645, 0.4951, 0.2568], ["C", "8f", 0.0918, 0.1628, 0.5577], ["C", "8f", 0.1501, 0.0927, 0.4292], ["O", "8f", 0.0129, 0.2307, 0.5074], ["O", "8f", 0.1118, 0.3958, 0.2484], ["O", "8f", 0.1142, 0.4091, 0.7749], ["O", "8f", 0.1253, 0.1486, 0.7024], ["O", "8f", 0.1295, 0.1234, 0.283], ["O", "8f", 0.2137, 0.0107, 0.4755]], "relaxed_in": "r²SCAN+U (U = 2.5 eV on Fe)", "starting_structure": "a calculated one from the Materials Cloud three-dimensional crystals database, as copied in the data set Massive Atomic Diversity"}, "values": {"has_imaginary_modes": false, "highest_frequency_cm-1": 1725, "optical_frequencies_at_gamma_cm-1": [51, 58, 60, 60, 61, 62, 64, 75, 76, 83, 96, 96, 106, 107, 113, 114, 117, 119, 119, 126, 126, 143, 149, 151, 153, 159, 159, 163, 165, 166, 167, 168, 170, 173, 174, 178, 183, 190, 191, 197, 198, 200, 209, 226, 229, 256, 258, 262, 275, 277, 284, 310, 313, 314, 316, 324, 326, 375, 377, 380, 382, 383, 384, 386, 388, 392, 393, 394, 397, 405, 416, 419, 420, 421, 457, 465, 469, 472, 473, 503, 504, 504, 506, 514, 516, 525, 529, 609, 610, 612, 614, 614, 624, 798, 802, 803, 804, 811, 812, 856, 858, 858, 858, 860, 861, 913, 915, 915, 916, 918, 920, 1331, 1331, 1347, 1350, 1351, 1352, 1470, 1471, 1473, 1473, 1476, 1478, 1621, 1627, 1639, 1640, 1643, 1644, 1646, 1661, 1662, 1666, 1689, 1705], "highest_longitudinal_frequency_at_gamma_cm-1": 1722, "frequencies_at_zone_boundary_cm-1": {"q = (0, 0, 1/2)": [35, 35, 56, 56, 64, 64, 69, 69, 72, 72, 76, 76, 77, 77, 101, 101, 103, 103, 113, 113, 123, 123, 132, 132, 137, 137, 144, 144, 155, 155, 156, 156, 166, 166, 174, 174, 179, 179, 182, 182, 190, 190, 200, 200, 207, 207, 226, 226, 264, 264, 272, 272, 280, 280, 311, 311, 320, 320, 322, 322, 369, 369, 382, 382, 384, 384, 391, 391, 395, 395, 397, 397, 407, 407, 432, 432, 437, 437, 470, 470, 478, 478, 507, 507, 508, 508, 515, 515, 529, 529, 609, 609, 614, 614, 619, 619, 800, 800, 804, 804, 814, 814, 857, 857, 858, 858, 860, 860, 914, 914, 916, 916, 919, 919, 1333, 1333, 1347, 1347, 1356, 1356, 1472, 1472, 1473, 1473, 1477, 1477, 1623, 1623, 1637, 1637, 1647, 1647, 1658, 1658, 1670, 1670, 1708, 1708], "q = (1/2, 1/2, 0)": [36, 36, 54, 55, 64, 65, 66, 68, 72, 72, 74, 76, 78, 79, 100, 103, 103, 104, 115, 117, 122, 124, 130, 132, 133, 136, 145, 147, 154, 154, 157, 161, 162, 168, 170, 172, 175, 176, 184, 186, 190, 194, 198, 200, 205, 207, 226, 235, 259, 262, 271, 271, 282, 287, 310, 311, 317, 318, 322, 324, 368, 375, 377, 380, 383, 385, 388, 389, 392, 393, 398, 399, 412, 412, 430, 432, 435, 438, 469, 472, 479, 479, 502, 505, 507, 508, 517, 518, 529, 529, 610, 610, 612, 614, 619, 621, 800, 800, 804, 804, 813, 815, 856, 858, 858, 859, 859, 860, 913, 914, 917, 917, 918, 918, 1330, 1332, 1348, 1350, 1355, 1357, 1471, 1472, 1473, 1474, 1476, 1478, 1619, 1624, 1640, 1640, 1648, 1650, 1655, 1657, 1665, 1668, 1708, 1711], "q = (1/2, 1/2, 1/2)": [41, 45, 52, 53, 56, 57, 62, 66, 73, 73, 78, 79, 85, 85, 87, 96, 97, 104, 110, 116, 121, 121, 128, 132, 136, 139, 144, 155, 156, 159, 163, 164, 164, 168, 170, 173, 175, 176, 184, 188, 188, 190, 200, 200, 203, 205, 222, 226, 264, 265, 271, 275, 284, 286, 312, 313, 318, 319, 320, 323, 367, 373, 380, 381, 385, 386, 388, 391, 392, 394, 395, 395, 406, 416, 422, 424, 452, 454, 468, 468, 479, 482, 485, 493, 506, 510, 515, 520, 532, 536, 609, 612, 614, 616, 616, 618, 798, 799, 807, 809, 810, 814, 857, 857, 858, 859, 859, 860, 915, 915, 916, 917, 918, 919, 1331, 1333, 1347, 1347, 1354, 1361, 1472, 1472, 1473, 1473, 1477, 1477, 1616, 1626, 1642, 1645, 1646, 1649, 1654, 1654, 1660, 1668, 1691, 1723], "q = (1, 0, 0)": [42, 46, 50, 51, 53, 56, 62, 65, 65, 72, 76, 82, 86, 86, 88, 89, 97, 101, 112, 114, 119, 120, 129, 132, 135, 148, 150, 153, 156, 158, 159, 160, 166, 169, 171, 173, 175, 182, 184, 184, 188, 191, 192, 200, 205, 206, 229, 230, 257, 263, 270, 277, 282, 294, 308, 315, 316, 318, 320, 324, 368, 376, 376, 379, 384, 386, 389, 391, 392, 392, 393, 395, 407, 416, 424, 424, 452, 454, 468, 469, 479, 481, 485, 494, 503, 504, 519, 519, 531, 539, 610, 612, 612, 616, 616, 619, 798, 799, 808, 809, 810, 813, 856, 858, 858, 859, 859, 860, 913, 915, 917, 917, 918, 918, 1329, 1332, 1350, 1351, 1355, 1359, 1472, 1472, 1472, 1473, 1477, 1478, 1614, 1631, 1637, 1644, 1648, 1648, 1650, 1656, 1658, 1667, 1690, 1725], "q = (1, 0, 1/2)": [49, 49, 52, 52, 54, 54, 68, 68, 70, 70, 72, 72, 74, 74, 81, 81, 110, 110, 110, 110, 123, 123, 127, 127, 149, 149, 150, 150, 151, 151, 163, 163, 164, 164, 172, 172, 180, 180, 181, 181, 189, 189, 200, 200, 202, 202, 224, 224, 265, 265, 280, 280, 287, 287, 311, 311, 316, 316, 323, 323, 367, 367, 378, 378, 385, 385, 391, 391, 392, 392, 396, 396, 422, 422, 423, 423, 440, 440, 477, 477, 478, 478, 481, 481, 509, 509, 520, 520, 532, 532, 611, 611, 615, 615, 616, 616, 802, 802, 803, 803, 815, 815, 857, 857, 859, 859, 859, 859, 916, 916, 916, 916, 917, 917, 1332, 1332, 1347, 1347, 1360, 1360, 1472, 1472, 1473, 1473, 1477, 1477, 1623, 1623, 1645, 1645, 1647, 1647, 1651, 1651, 1653, 1653, 1710, 1710]}, "dispersion_cm-1": {"(ζ, 0, 0)": {"ζ = 0": [0, 0, 0, 56, 58, 60, 60, 61, 64, 75, 76, 80, 83, 96, 96, 106, 107, "…", 1661, 1666, 1686, 1689, 1705], "ζ = 1/2*": [25, 31, 52, 54, 60, 61, 64, 65, 68, 75, 79, 83, 85, 89, 94, "…", 1662, 1664, 1672, 1688, 1718], "ζ = 1": [42, 46, 50, 51, 53, 56, 62, 65, 65, 72, 76, 82, 86, 86, 88, "…", 1656, 1659, 1667, 1690, 1725]}, "(0, ζ, 0)": {"ζ = 0": [0, 0, 0, 51, 58, 60, 60, 61, 62, 75, 77, 78, 86, 96, 97, 106, 107, "…", 1661, 1662, 1689, 1705, 1722], "ζ = 1/2*": [26, 31, 54, 55, 57, 60, 61, 64, 71, 75, 78, 80, 82, 86, 92, "…", 1655, 1658, 1678, 1699, 1725], "ζ = 1": [42, 46, 50, 51, 53, 56, 62, 65, 65, 72, 76, 82, 86, 86, 88, "…", 1656, 1659, 1667, 1690, 1725]}, "(0, 0, ζ)": {"ζ = 0": [0, 0, 0, 55, 58, 60, 60, 61, 64, 75, 76, 80, 83, 96, 96, 106, 107, "…", 1661, 1666, 1689, 1703, 1705], "ζ = 1/4*": [20, 22, 43, 56, 58, 61, 63, 66, 68, 75, 78, 78, 82, 85, 97, "…", 1662, 1664, 1682, 1705, 1708], "ζ = 1/2": [35, 35, 56, 56, 64, 64, 69, 69, 72, 72, 76, 76, 77, 77, 101, 101, 103, 103, 113, 113, 123, 123, 132, 132, 137, 137, 144, 144, 155, 155, "…", 1637, 1637, 1647, 1647, 1658, 1658, 1670, 1670, 1708, 1708]}}, "density_of_states": {"bin_width_cm-1": 100, "percent_of_modes": [12, 20, 8, 13, 8, 5, 4, 1, 8, 4, 0, 0, 0, 4, 4, 0, 8, 1]}, "mean_frequency_cm-1": 572, "mean_frequency_by_element_cm-1": {"K": 73, "Li": 368, "Fe": 204, "C": 968, "O": 498}, "debye_temperature_of_the_mean_frequency_K": 1098, "widest_gap_cm-1": 409, "branch_groups": [{"branches": 46, "range_cm-1": [0, 209], "kinetic_energy_percent": {"O": 66, "K": 13, "C": 12}}, {"branches": 2, "range_cm-1": [221, 236], "kinetic_energy_percent": {"O": 78, "C": 13}}, {"branches": 6, "range_cm-1": [256, 294], "kinetic_energy_percent": {"Fe": 47, "O": 36}}, {"branches": 6, "range_cm-1": [308, 326], "kinetic_energy_percent": {"Li": 83, "O": 12}}, {"branches": 18, "range_cm-1": [365, 457], "kinetic_energy_percent": {"Li": 55, "O": 39}}, {"branches": 12, "range_cm-1": [465, 539], "kinetic_energy_percent": {"O": 64, "C": 26}}, {"branches": 6, "range_cm-1": [609, 624], "kinetic_energy_percent": {"O": 69, "C": 31}}, {"branches": 6, "range_cm-1": [797, 816], "kinetic_energy_percent": {"O": 75, "C": 24}}, {"branches": 6, "range_cm-1": [856, 861], "kinetic_energy_percent": {"C": 88, "O": 12}}, {"branches": 6, "range_cm-1": [913, 920], "kinetic_energy_percent": {"O": 75, "C": 24}}, {"branches": 2, "range_cm-1": [1329, 1337], "kinetic_energy_percent": {"O": 52, "C": 48}}, {"branches": 4, "range_cm-1": [1346, 1368], "kinetic_energy_percent": {"O": 52, "C": 48}}, {"branches": 6, "range_cm-1": [1470, 1478], "kinetic_energy_percent": {"C": 67, "O": 33}}, {"branches": 12, "range_cm-1": [1614, 1725], "kinetic_energy_percent": {"C": 71, "O": 29}}], "zero_point_energy_meV_per_atom": 106.4, "vibrational_free_energy_meV_per_atom": {"50 K": 106, "100 K": 104, "200 K": 95, "298 K": 79, "600 K": 1, "1000 K": -152}, "vibrational_entropy_J_per_K_mol_atoms": {"50 K": 2.0, "100 K": 5.7, "200 K": 12.6, "298 K": 18.2, "600 K": 30.8, "1000 K": 41.9}, "isochoric_heat_capacity_J_per_K_mol_atoms": {"50 K": 3.5, "100 K": 7.4, "200 K": 12.5, "298 K": 15.6, "600 K": 20.4, "1000 K": 22.8}, "isochoric_specific_heat_at_298_K_J_per_g_K": 0.944, "mean_on_site_force_constant_N_per_m": {"K": 16, "Li": 60, "Fe": 180, "C": 885, "O": 423}, "rms_displacement_along_one_axis_at_298_K_Å": {"K": 0.221, "Li": 0.147, "Fe": 0.123, "C": 0.131, "O": 0.148}, "rms_displacement_along_one_axis_at_0_K_Å": {"K": 0.082, "Li": 0.089, "Fe": 0.048, "C": 0.061, "O": 0.07}, "rms_displacement_by_axis_at_298_K_Å": {"K": {"a": 0.235, "b": 0.203, "c": 0.228}, "Li": {"a": 0.143, "b": 0.15, "c": 0.147}, "Fe": {"a": 0.127, "b": 0.121, "c": 0.122}, "C": {"a": 0.13, "b": 0.131, "c": 0.13}, "O": {"a": 0.149, "b": 0.147, "c": 0.147}}}, "ground_state": {"method": "r²SCAN+U", "program": "dft", "energy_above_hull_meV_per_atom": 61, "magnetic_order": "ferromagnetic", "kind_of_order_is_decided_in_this_method": false}, "notes_on_the_results": {"notes": ["The zone's boundary is listed only where a wave doubles the cell. The softest mode there has 52% of its kinetic energy on O, 18% on Fe and 17% on C.", "The forces are those of its calculated ferromagnetic order at 0 K.", "Its d or f orbitals are ordered, and how its modes split depends on which of their states the search found.", "The remaining notes are on the crystal's structure and ground state.", "The crystal's relaxation began in space group R-3c with 46 atoms in the primitive cell, and didn't keep that symmetry.", "The magnetic order is undecided, since the lowest states are too close to rank with confidence. The spins lie 7.0 Å or more apart and hardly couple, so they would be paramagnetic at all but the lowest temperatures."]}, "run_times": {"this_property": ["r²SCAN+U single point, 324 runs (spin-polarised): from 51 s (46 atoms, 4×4×4 k-mesh) to 6.2 min (92 atoms, 32 k-points) on 16 vCPUs, summing to 20 h.", "PBEsol+U single point, 2 runs (46 atoms, 16 k-points, spin-polarised): 16 s each on 16 vCPUs (AMD EPYC).", "PBEsol+U search for the lowest filling of the orbitals (46 atoms, 4 k-points, spin-polarised, light settings): 2.1 min on 4 vCPUs (AMD EPYC).", "PBEsol+U relaxation, 2 runs (46 atoms, spin-polarised): 34 s (75 k-points, 2 steps) and 44 s (16 k-points, 8 steps) on 16 vCPUs (AMD EPYC).", "PBEsol+U single point with band energies, 2 runs (46 atoms, 75 k-points, spin-polarised): 42 s (bands at 16 k-points) and 48 s (bands at 53 k-points) on 16 vCPUs (AMD EPYC).", "PBEsol+U DFPT permittivity and Born charges with their ground state (46 atoms, 32 k-points, 128-point k-mesh for the field's response in a reduced basis, spin-polarised): 12 min on 16 vCPUs (AMD EPYC).", "phonopy, phonon spectrum and thermal properties from given force constants (46 atoms): 18 s on 4 vCPUs (AMD EPYC).", "phonopy, phonon density of states from given force constants (46 atoms): 6 s on 4 vCPUs (AMD EPYC).", "phonopy, phonon dispersion from given force constants (46 atoms): 3 s on 4 vCPUs (AMD EPYC).", "Together these used 319 vCPU-hours."]}}